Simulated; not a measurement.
{"series": "Co in place of Si at the asymmetric 61.9° boundary (1 -5 5)/(-7 -1 1) (Σ17) of CoSi2 (fluorite)", "what_changes": "the coverage", "about": "These values are gathered from the members' own records, and the series may have further members that aren't given here. A pair of members is compared in the methods that have both. The methods disagree on it if two put it in opposite orders, each by more than any stated margin, and it's otherwise too close to tell if one is within that margin. Signs are counted likewise. A percentage is null where the mean size is within the margin. Agreement between methods doesn't show that they're right.", "quantities": [{"quantity": "the added specific resistance at 300 K, in fΩ m²", "methods_and_checks": ["Plane-wave DFT, of one flat boundary in a small repeat, which r²SCAN relaxed from learned potentials' proposals. Clean, it has about 3.0 fΩ m² in r²SCAN. A resistance is from the Landauer transmission, and leaves out the perfect crystals' ballistic one. We found no usable measurement of what a known amount of an impurity adds to a boundary's resistance. On elemental metals' clean boundaries this method missed its lab check, as in earlier studies, since real polycrystals resisted up to several times as much. These energies haven't been compared with measurements."], "members": [{"member": "1.98 per nm²", "note": "The added resistance includes any change of the host's own form, which wasn't told apart from the guests' effect. Atoms in the middle between the two boundaries lie up to 0.2 Å from the crystal's sites, so the junction is strained where it meets the perfect crystals, and a longer cell may give other values. Moments lower the guest's cell of the bulk by 0.32 eV in r²SCAN (with up to 1.7 μB) and 0.05 eV in RPBE (with up to 1.2 μB). Not every method gains by them, so they may be a functional's error. The energy takes that state, unrelaxed, but the structure and the resistance are those of the higher state without spin. In r²SCAN, PBEsol and LAK: a crystal's potential in the slab strays from its bulk's by over 0.15 eV somewhere, so the slab may be too short.", "r²SCAN": 0.02, "PBEsol": -0.01, "LAK": 0.06}, {"member": "3.96 per nm²", "note": "The added resistance includes any change of the host's own form, which wasn't told apart from the guests' effect. Atoms in the middle between the two boundaries lie up to 0.2 Å from the crystal's sites, so the junction is strained where it meets the perfect crystals, and a longer cell may give other values. Moments lower the cell with its guests by 0.25 eV in r²SCAN (with up to 1.0 μB). Not every method gains by them, so they may be a functional's error. The energy takes that state, unrelaxed, but the structure and the resistance are those of the higher state without spin. Moments lower the guest's cell of the bulk by 0.32 eV in r²SCAN (with up to 1.7 μB) and 0.05 eV in RPBE (with up to 1.2 μB). Not every method gains by them, so they may be a functional's error. The energy takes that state, unrelaxed, but the structure and the resistance are those of the higher state without spin. In r²SCAN, PBEsol and LAK: a crystal's potential in the slab strays from its bulk's by over 0.15 eV somewhere, so the slab may be too short.", "r²SCAN": 0.33, "PBEsol": 0.25, "LAK": 0.45}, {"member": "7.93 per nm²", "note": "The added resistance includes any change of the host's own form, which wasn't told apart from the guests' effect. Fewer than two of the independent searches ended on a form that r²SCAN puts within 0.03 J/m² of this one, so a lower one may well exist. Moments lower the cell with its guests by 0.09 eV in r²SCAN (with up to 0.6 μB). Not every method gains by them, so they may be a functional's error. The energy takes that state, unrelaxed, but the structure and the resistance are those of the higher state without spin. Moments lower the guest's cell of the bulk by 0.32 eV in r²SCAN (with up to 1.7 μB) and 0.05 eV in RPBE (with up to 1.2 μB). Not every method gains by them, so they may be a functional's error. The energy takes that state, unrelaxed, but the structure and the resistance are those of the higher state without spin. In r²SCAN, PBEsol and LAK: a crystal's potential in the slab strays from its bulk's by over 0.15 eV somewhere, so the slab may be too short.", "r²SCAN": 0.44, "PBEsol": 0.48, "LAK": 0.43}], "agreement": {"margin": 0.05, "all methods": {"on_each_member's_sign": {"agree": 2, "disagree": 0, "too_close_to_tell": 1}, "on_each_pair's_order": {"agree": 2, "disagree": 0, "too_close_to_tell": 1}}, "PBEsol against r²SCAN": {"on_each_member's_sign": {"agree": 2, "disagree": 0, "too_close_to_tell": 1}, "on_each_pair's_order": {"agree": 3, "disagree": 0}, "mean_difference": -0.0233, "mean_absolute_difference_as_percent_of_the_mean_size": 19.0, "mean_absolute_difference_in_changes_between_members_as_percent_of_their_mean_size": 28.6}, "LAK against r²SCAN": {"on_each_member's_sign": {"agree": 2, "disagree": 0, "too_close_to_tell": 1}, "on_each_pair's_order": {"agree": 2, "disagree": 0, "too_close_to_tell": 1}, "mean_difference": 0.05, "mean_absolute_difference_as_percent_of_the_mean_size": 21.5, "mean_absolute_difference_in_changes_between_members_as_percent_of_their_mean_size": 31.0}}}, {"quantity": "the segregation energy from the bulk, in eV for each guest, which favours the boundary if negative", "methods_and_checks": ["Plane-wave DFT, of one flat boundary in a small repeat, which r²SCAN relaxed from learned potentials' proposals. Clean, it has about 3.0 fΩ m² in r²SCAN. A resistance is from the Landauer transmission, and leaves out the perfect crystals' ballistic one. We found no usable measurement of what a known amount of an impurity adds to a boundary's resistance. On elemental metals' clean boundaries this method missed its lab check, as in earlier studies, since real polycrystals resisted up to several times as much. These energies haven't been compared with measurements."], "members": [{"member": "1.98 per nm²", "note": "The added resistance includes any change of the host's own form, which wasn't told apart from the guests' effect. Atoms in the middle between the two boundaries lie up to 0.2 Å from the crystal's sites, so the junction is strained where it meets the perfect crystals, and a longer cell may give other values. Moments lower the guest's cell of the bulk by 0.32 eV in r²SCAN (with up to 1.7 μB) and 0.05 eV in RPBE (with up to 1.2 μB). Not every method gains by them, so they may be a functional's error. The energy takes that state, unrelaxed, but the structure and the resistance are those of the higher state without spin. In r²SCAN, PBEsol and LAK: a crystal's potential in the slab strays from its bulk's by over 0.15 eV somewhere, so the slab may be too short.", "r²SCAN": -1.45, "PBEsol": -1.88, "RPBE": -1.57}, {"member": "3.96 per nm²", "note": "The added resistance includes any change of the host's own form, which wasn't told apart from the guests' effect. Atoms in the middle between the two boundaries lie up to 0.2 Å from the crystal's sites, so the junction is strained where it meets the perfect crystals, and a longer cell may give other values. Moments lower the cell with its guests by 0.25 eV in r²SCAN (with up to 1.0 μB). Not every method gains by them, so they may be a functional's error. The energy takes that state, unrelaxed, but the structure and the resistance are those of the higher state without spin. Moments lower the guest's cell of the bulk by 0.32 eV in r²SCAN (with up to 1.7 μB) and 0.05 eV in RPBE (with up to 1.2 μB). Not every method gains by them, so they may be a functional's error. The energy takes that state, unrelaxed, but the structure and the resistance are those of the higher state without spin. In r²SCAN, PBEsol and LAK: a crystal's potential in the slab strays from its bulk's by over 0.15 eV somewhere, so the slab may be too short.", "r²SCAN": -1.35, "PBEsol": -1.74, "RPBE": -1.4}, {"member": "7.93 per nm²", "note": "The added resistance includes any change of the host's own form, which wasn't told apart from the guests' effect. Fewer than two of the independent searches ended on a form that r²SCAN puts within 0.03 J/m² of this one, so a lower one may well exist. Moments lower the cell with its guests by 0.09 eV in r²SCAN (with up to 0.6 μB). Not every method gains by them, so they may be a functional's error. The energy takes that state, unrelaxed, but the structure and the resistance are those of the higher state without spin. Moments lower the guest's cell of the bulk by 0.32 eV in r²SCAN (with up to 1.7 μB) and 0.05 eV in RPBE (with up to 1.2 μB). Not every method gains by them, so they may be a functional's error. The energy takes that state, unrelaxed, but the structure and the resistance are those of the higher state without spin. In r²SCAN, PBEsol and LAK: a crystal's potential in the slab strays from its bulk's by over 0.15 eV somewhere, so the slab may be too short.", "r²SCAN": -1.19, "PBEsol": -1.6, "RPBE": -1.24}], "agreement": {"margin": 0.1, "all methods": {"on_each_member's_sign": {"agree": 3, "disagree": 0}, "on_each_pair's_order": {"agree": 2, "disagree": 0, "too_close_to_tell": 1}}, "PBEsol against r²SCAN": {"on_each_member's_sign": {"agree": 3, "disagree": 0}, "on_each_pair's_order": {"agree": 2, "disagree": 0, "too_close_to_tell": 1}, "mean_difference": -0.41, "mean_absolute_difference_as_percent_of_the_mean_size": 30.8, "mean_absolute_difference_in_changes_between_members_as_percent_of_their_mean_size": 15.4}, "RPBE against r²SCAN": {"on_each_member's_sign": {"agree": 3, "disagree": 0}, "on_each_pair's_order": {"agree": 2, "disagree": 0, "too_close_to_tell": 1}, "mean_difference": -0.0733, "mean_absolute_difference_as_percent_of_the_mean_size": 5.5, "mean_absolute_difference_in_changes_between_members_as_percent_of_their_mean_size": 26.9}}}]}